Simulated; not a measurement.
{"material": "amorphous Si₇₀Ca₂₄Al₆ oxynitride with 68% N", "nominal_atomic_percent": {"Al": 2.62, "Ca": 10.48, "N": 38.32, "O": 18.03, "Si": 30.55}, "how_its_cells_were_made": "The learned potential PET-MAD-S 1.6 cooled 6 melts of about 101 atoms (starting temperature 3500 to 4100 K) at 77 to 91 K/ps, with its pressure corrected to DFT's, to 45% of their starting temperature, and then to 300 K in a few ps. VASP, in r²SCAN+rVV10 without spin, then relaxed each glass's atoms and volume at 0 K. Springs kept the hot anions from pairing. So fast a quench leaves more disorder than a real glass has, and the composition may really crystallise or unmix.", "cells": 6, "density": {"method": "The volume that VASP's r²SCAN+rVV10 gave after the learned potential's quench.", "known_error": "It was 4% from the measured density (root mean square) in 45 oxide glasses and dense films.", "g_per_cm3": 2.88}, "thermal_conductivity": {"method": "Calculated by the harmonic theory of Allen and Feldman, in r²SCAN+rVV10 without spin, by our plane-wave PAW DFT code. That relaxed each cell's atoms again at its volume, to 0.003 eV/Å, and found its force constants by perturbation theory, at 500 eV and Γ. They were interpolated to 4×4×4 wavevectors, with the long-ranged forces of the Born charges. A mode's diffusivity sums its couplings to the others by the heat flux, and we gave that sum's delta function a Gaussian's standard deviation of 1.5 to 1.6 meV, which is four spacings of the lower half of the modes. The modes have Bose–Einstein statistics, and the structure is frozen at every temperature. Anharmonicity, the long free paths of sound waves, any electrons' heat and a film's interfaces are left out.", "known_error": "It usually reads low, and it failed its check on films. For about 55 bulk oxide glasses at room temperature, it gave a median 0.8 of the measured value, and 0.65 to 1.1 for eight in ten. About a quarter of those were measured as diffusivities, which we multiplied by our own heat capacities. For 19 oxide and nitride films the median was 0.8 too, but that range was 0.5 to 1.6, and it predicted the changes between one laboratory's films no better than assuming none. In–Zn and In–Ga–Zn oxides read 0.45 to 0.75, and no oxide of Hf or Zr could be checked. Other temperatures are nearly unchecked, and the cold values can be much lower still, as Si₃N₄'s was at 100 K.", "numerical_tests": "In tests on three to fourteen oxide cells each, other k-points, a higher cutoff or HSE06 moved the value at 300 K by under 2%. Twice the atoms moved Al₂O₃'s by 2%, and SiO₂'s by −1 ± 8%. VASP's force constants, with our own sum, agreed within 3% in two cells.", "cautions": ["Some of these results are doubtful; see the notes after them."], "at_300_k_w_per_m_k": 1.01, "its_standard_error_over_the_cells": 0.02, "by_cell_at_300_k_w_per_m_k": {"1": 0.926, "2": 1.06, "3": 1.04, "4": 1.0, "5": 1.02, "6": 1.03}, "thermal_diffusivity_at_300_k_mm2_per_s": 0.502, "by_temperature_w_per_m_k": {"100 K": 0.43, "150 K": 0.648, "200 K": 0.808, "250 K": 0.926, "300 K": 1.01, "400 K": 1.13, "500 K": 1.2, "600 K": 1.25}, "notes_on_the_results": {"cautions": ["In cell 3, halving or doubling the Gaussian changes the value at 100 K by 10%."]}}, "minimum_thermal_conductivity": {"method": "Cahill and Pohl's formula, for comparison, with the speeds of sound from Voigt's averages of VASP's r²SCAN+rVV10 elastic constants. For those a learned potential proposed how the ions follow a strain.", "known_error": "For about 75 oxides and nitrides, the value at 300 K was a median 1.0 times the measured one, and 0.7 to 1.6 for eight in ten. Such cells' Young's moduli average about a fifth under the measured ones, so the speeds are probably a tenth low.", "longitudinal_and_transverse_speeds_km_per_s": [7.99, 4.54], "at_300_k_w_per_m_k": 1.3, "at_high_temperature_w_per_m_k": 1.8}, "thermodynamics": {"method": "Our harmonic sums over the same r²SCAN+rVV10 modes of our DFT code, at constant volume.", "known_error": "They weren't checked against measurements. They leave out anharmonicity, expansion, the glass transition and the configurational entropy.", "heat_capacity_j_per_g_k": {"100 K": 0.22, "150 K": 0.37, "200 K": 0.5, "250 K": 0.61, "300 K": 0.7, "400 K": 0.834, "500 K": 0.92, "600 K": 0.978}, "vibrational_entropy_at_300_k_j_per_k_and_mole_of_atoms": 13.2, "zero_point_energy_mev_per_atom": 98.9}, "vibrations": {"method": "Our sums over the same harmonic r²SCAN+rVV10 modes and Allen–Feldman diffusivities of our DFT code, with the cells pooled. A participation ratio is 1 where all atoms share a mode's energy equally.", "known_error": "They weren't checked against measurements. In four cells of various glasses, VASP's wavenumbers agreed within about 5 cm⁻¹ (root mean square). So small a cell describes the lowest band poorly, and overstates a localised mode's participation ratio.", "columns": ["per cent of the modes", "their mean diffusivity in mm²/s", "per cent of the conductivity at 300 K", "their mean participation ratio at Γ", "per cent of the infrared intensity at Γ, by the Born charges of every cell"], "by_wavenumber_per_cm": {"0 to 100": [3.0, 1.11, 10.8, 0.14, 0.4], "100 to 200": [11.9, 0.663, 24.6, 0.27, 2.1], "200 to 300": [13.2, 0.582, 22.2, 0.43, 3.1], "300 to 400": [13.2, 0.516, 17.7, 0.48, 4.1], "400 to 500": [12.0, 0.424, 11.5, 0.44, 7.6], "500 to 600": [8.1, 0.324, 5.0, 0.39, 5.8], "600 to 700": [7.5, 0.247, 2.9, 0.32, 6.9], "700 to 800": [7.7, 0.195, 1.8, 0.27, 12.2], "800 to 900": [7.2, 0.189, 1.3, 0.2, 22.3], "900 to 1000": [7.1, 0.222, 1.1, 0.18, 19.6], "1000 to 1100": [5.8, 0.254, 0.8, 0.17, 10.0], "1100 to 1200": [2.8, 0.161, 0.2, 0.06, 4.7], "1200 to 1300": [0.7, 0.069, 0.0, 0.04, 1.1]}}, "dielectric_response": {"method": "Perturbation theory in r²SCAN+rVV10 by our DFT code, on a shifted 2×2×2 mesh, with the ions' part from the harmonic modes at Γ. One soft mode can dominate that part in a cell, so these are medians over every cell.", "known_error": "These weren't themselves checked against measurements. In 356 oxide cells both constants were a median 2% above those of a method in VASP, whose static constant erred by about 25% against measured oxides. That one was 1.6 to 1.8 times too high for five of nine films with much La or Zr, and only 0.4 to 0.6 of the four highest measured constants, those of Nb₂O₅, SrTa₂O₆, LaLuO₃ and a bismuth borate.", "electronic_dielectric_constant": 3.53, "static_dielectric_constant": 9.12, "mean_born_charges_e": {"Al": 2.66, "Ca": 2.4, "N": -2.35, "O": -2.01, "Si": 3.08}}, "run_times": ["r²SCAN+rVV10 relaxation, perturbation theory with a field and Allen–Feldman sums in our DFT code, 6 runs (98 to 103 atoms): 364 to 470 s each on 16 vCPUs (AMD EPYC)."]}